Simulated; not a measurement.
{"formula": "RbCa(NH2)3", "space_group": "C2/c", "property": "band gap", "method": {"name": "HSE06, without phonons or spin–orbit coupling, but for the values that name the coupling", "program": "dft", "known_error": "In our tests on 150 semiconductors to which it gave 1 to 4 eV, HSE06 missed the measured gap by 0.3 eV on average, and was up to about 1 eV too narrow in ionic ones."}, "notes": ["Coordinates of k are in the reciprocal axes of the conventional cell."], "values": {"band_gap_eV": 3.47, "gap_type": "indirect", "valence_top_at": "zone-boundary point k = (0, 1, 0)", "conduction_bottom_at": "Γ", "least_direct_gap_eV": 3.61, "least_direct_gap_at": "Γ", "band_gap_with_spin_orbit_eV": 3.48}, "structure": {"cell": {"a": 7.096, "b": 11.754, "c": 6.621, "beta": 110.56}, "sites": [["Rb", "4e", 0, 0.2891, 0.25], ["Ca", "4a", 0, 0, 0], ["N", "4e", 0, 0.8399, 0.25], ["N", "8f", 0.2489, 0.0741, 0.3434], ["H", "8f", 0.1156, 0.2146, 0.8237], ["H", "8f", 0.1634, 0.367, 0.6948], ["H", "8f", 0.1519, 0.4916, 0.6017]], "relaxed_in": "r²SCAN", "starting_structure": "a measured one from the Crystallography Open Database"}, "ground_state": {"method": "r²SCAN", "program": "dft", "energy_above_hull_meV_per_atom": 0, "band_gap_eV": 2.59, "magnetic_order": "none"}, "notes_on_the_results": {"notes": ["The gap with spin–orbit coupling is HSE06's, plus the 0.01 eV that the coupling adds to the gap in r²SCAN on this structure."]}, "run_times": {"this_property": ["HSE06 single point with band energies (22 atoms, 36 k-points, bands at 3 k-points): 13 s on 16 vCPUs (AMD EPYC).", "r²SCAN+SOC single point with band energies (22 atoms, 36 k-points, with a search for the band edges over many further k-points): 9 s on 16 vCPUs (AMD EPYC).", "Together these used 5.9 vCPU-minutes.", "Of these, the runs added for a study of the band edges with spin–orbit coupling (methods run: r²SCAN+SOC) used 2.4 vCPU-minutes.", "A calculation may also rest on runs that weren't added for it."]}}